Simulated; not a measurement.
{"formula": "ZnTiSb2O6", "space_group": "Pm", "property": "relaxed structure and formation energy", "method": {"name": "r²SCAN", "program": "dft", "known_error": "On oxides and halides in our tests, it missed measured formation enthalpies by 0.07 eV per atom and volumes by 1% on average. Its competing phases and elements may have used any of our builds. Put on one zero, their energies agreed within 0.13 meV per atom in nine of ten, but about one magnetic run in fifty ended in another state."}, "notes": ["A learned potential took the relaxation's first steps, and DFT finished it. No distortion of lower symmetry was looked for, except any that an order of spins or orbitals brings, so the crystal may be unstable against one.", "The values with spin–orbit coupling rest on a further run, with no atom moved. All the others leave it out.", "The hull is built from a list of measured and predicted phases of these elements, in the same method. Most of those were relaxed by a learned potential and then loosely by DFT, which in a few left the potential's cell as it was.", "In our tests the cohesive energies of 22 transition metals missed by 0.4 eV per atom on average, and a compound carries its elements' errors in proportion.", "A label such as Sb1 counts that element's sites, in the structure's order.", "Our list of phases has no other structure of this formula, so none was compared.", "The gap in r²SCAN is typically 20 to 30% too narrow, by our tests."], "values": {"formation_energy_eV_per_atom": -1.956, "energy_above_hull_meV_per_atom": 81, "cohesive_energy_eV_per_atom": 4.79, "band_gap_eV": 3.0, "gap_is_direct": false, "least_direct_gap_eV": 3.17, "density_g_per_cm3": 5.38, "volume_Å3_per_atom": 13.97, "magnetic_order": "none", "formation_energy_with_spin_orbit_eV_per_atom": -1.949, "band_gap_with_spin_orbit_eV": 2.98, "least_direct_gap_with_spin_orbit_eV": 3.16, "dimensions_of_bonding": 3, "is_polar": true, "nearest_neighbours_Å": {"Ti–O": 1.79, "Zn–O": 1.91, "Sb–O": 1.96}, "neighbours": {"Zn": "5 O (1 at 1.91, 2 at 1.99 and 2 at 2.28 Å) [ZnO₅ square pyramid]", "Ti": "5 O (1 at 1.79, 2 at 1.92 and 2 at 1.98 Å) [TiO₅ square pyramid]", "Sb1": "5 O (1 at 1.96, 2 at 2.03 and 2 at 2.84 Å) [SbO₃ trigonal pyramid; 2 more O at 3.08 Å]", "Sb2": "5 O (2 at 2.01, 1 at 2.12 and 2 at 2.71 Å) [SbO₃ trigonal pyramid; 2 more O at 2.93 Å]", "O1": "1 Zn at 1.91 Å and 1 Sb at 1.96 Å (Zn–O–Sb 117°)", "O2": "1 Ti at 1.79 Å and 1 Sb at 2.12 Å (Ti–O–Sb 123°)", "O3": "1 Ti at 1.92 Å, 2 Sb at 2.03 and 2.71 Å and 1 Zn at 2.28 Å", "O4": "1 Ti at 1.98 Å, 1 Zn at 1.99 Å and 2 Sb at 2.01 and 2.84 Å"}, "shortest_distances_of_other_pairs_Å": {"Ti–Sb": 3.02, "Zn–Sb": 3.1, "Sb–Sb": 3.73, "Zn–Ti": 3.74}, "lowest_mixture_of_other_formulas": [{"formula": "Zn2Ti3O8", "space_group": "P4_332", "share_of_atoms": 0.433, "formation_energy_eV_per_atom": -2.822, "structure_is_from": "the Materials Project"}, {"formula": "Sb2O3", "space_group": "Fd-3m", "share_of_atoms": 0.333, "formation_energy_eV_per_atom": -1.406, "structure_is_from": "the Materials Project"}, {"formula": "ZnSb2O4", "space_group": "P4_2/mbc", "share_of_atoms": 0.233, "formation_energy_eV_per_atom": -1.48, "structure_is_from": "the Materials Project"}], "energy_above_that_mixture_meV_per_atom": 81}, "structure": {"cell": {"a": 4.679, "b": 5.447, "c": 5.498, "beta": 94.56}, "sites": [["Zn", "1a", 0, 0, 0], ["Ti", "1b", 0.0207, 0.5, 0.4679], ["Sb", "1a", 0.4331, 0, 0.6009], ["Sb", "1b", 0.4233, 0.5, 0.0648], ["O", "1a", 0.5918, 0, 0.9419], ["O", "1b", 0.6389, 0.5, 0.4183], ["O", "2c", 0.1377, 0.2478, 0.6974], ["O", "2c", 0.147, 0.2734, 0.2149]], "relaxed_in": "r²SCAN", "before_relaxation": {"source": "a calculated one from the Alexandria database", "space_group": "Pm", "cell": {"a": 4.893, "b": 5.457, "c": 5.517, "beta": 95.91}, "sites": [["Zn", "1a", 0, 0, 0], ["Ti", "1b", 0.0253, 0.5, 0.4706], ["Sb", "1a", 0.4301, 0, 0.6053], ["Sb", "1b", 0.4189, 0.5, 0.0679], ["O", "1a", 0.6035, 0, 0.9481], ["O", "1b", 0.6575, 0.5, 0.4201], ["O", "2c", 0.147, 0.2492, 0.7081], ["O", "2c", 0.1566, 0.2714, 0.2255]]}}, "notes_on_the_results": {"notes": ["Through its 5 O, Zn shares edges with 4 Sb, and corners with 4 Ti and 1 Sb. Through its 5 O, Ti shares edges with 4 Sb, and corners with 4 Zn and 1 Sb. Through its 5 O, Sb1 shares edges with 2 Zn and 2 Ti, and corners with 1 Zn and 4 Sb (Sb–O–Sb 103 to 110°). Through its 5 O, Sb2 shares edges with 2 Zn and 2 Ti, and corners with 1 Ti and 4 Sb (Sb–O–Sb 103 to 110°).", "The formation energy is relative to hcp Zn, ω-Ti (lower in r²SCAN than its usual form), rhombohedral Sb and O₂ molecules.", "No moments survive from a start with parallel spins.", "The band gap is indirect, from a point near k = (0.02, 0.47, −0.5) to Γ. The least direct gap lies at the zone-boundary point k = (0, 0.5, 0). Here k is in the reciprocal axes of the conventional cell."]}, "run_times": {"relaxation_and_ground_state": ["The learned potential PET-MAD, first guess at the structure, which DFT may not use (10 atoms): 18 s on 4 vCPUs (AMD EPYC).", "r²SCAN single point, 3 runs (10 atoms): from 7 s (48 k-points) to 17 s (280 k-points) on 4 vCPUs (AMD EPYC), summing to 35 s.", "r²SCAN relaxation (10 atoms, 60 k-points, 6 steps): 14 s on 4 vCPUs (AMD EPYC).", "r²SCAN single point with band energies, 3 runs (10 atoms, 60 k-points): from 11 s (bands at 35 k-points) to 21 s (bands at 148 k-points) on 4 vCPUs (AMD EPYC), summing to 43 s.", "r²SCAN+SOC single point with band energies (10 atoms, 48 k-points, bands at 14 k-points): 9 s on 16 vCPUs (AMD EPYC).", "Together these used 9.7 vCPU-minutes."]}}